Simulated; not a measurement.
{"formula": "ZnGa3Al2", "space_group": "P-1", "property": "orbital make-up of the electronic states", "method": {"name": "r²SCAN, with Löwdin's projections of the states", "program": "our DFT code", "known_error": "In our tests on 61 crystals, our DFT code and VASP agreed within 0.05 eV on a centre and 1 point on a share nine times in ten, but another choice of orbitals often changes a share by 10 to 60% of itself, and typically moves a centre by 0.1 eV, or by 0.3 for an early metal's d and 0.7 for a metal's p."}, "notes": ["Our DFT code projects the states on free atoms' orbitals, made orthogonal by Löwdin's method, and our own script averages over energy, so counts and shares are approximate.", "A shell's centre is the mean energy of the middle 80% of its filled states, over all its element's atoms, and its marks are the means around their 10% and 90% points. Its count includes its share of the bonds, so a formally empty shell has one too.", "In our tests against measurement (in arXiv:1505.05245 and arXiv:2007.11150), r²SCAN put the d states of Zn and Cd 1.6 to 3.2 eV too high.", "Energies are from the Fermi level, and states are counted down to −17 eV. A shell may have gaps between its marks, so its centre is a mean and needn't be a level. Weight in a distant band can pull a mark far out, and the centre too.", "Densities of states are of both spins, and are converged to about 5%, except beside narrow peaks and in dips. Those at the Fermi level are averaged over about 0.1 eV, so beside a steep edge they take in its tail.", "The rest of the states lies in shells that aren't named, such as most elements' outer s, or in no orbital, as between the atoms. Most metals' empty p shells aren't projected on, so their neighbours' counts and shares take in part of that weight.", "The remaining notes are on the crystal's structure and ground state.", "The crystal's structure is within 0.1 Å of space group C2/m."], "caution": "The crystal's structure or ground state is in some doubt; see the notes after the results.", "values": {"filled_shells": {"Zn 3d": {"electrons_per_atom": 9.9, "centre_eV": -7.84, "lower_mark_eV": -8.2, "upper_mark_eV": -7.4}, "Ga 4s": {"electrons_per_atom": 1.2, "centre_eV": -5.84, "lower_mark_eV": -10.3, "upper_mark_eV": -1.3}, "Ga 4p": {"electrons_per_atom": 2.2, "centre_eV": -4.17, "lower_mark_eV": -9.0, "upper_mark_eV": -0.8}, "Al 3p": {"electrons_per_atom": 2.0, "centre_eV": -4.59, "lower_mark_eV": -9.5, "upper_mark_eV": -0.9}}, "states_at_the_fermi_level_per_eV_per_atom": 0.34, "mean_states_per_eV_per_atom_in_ranges_from_the_fermi_level": {"−1.5 to 0 eV": 0.35, "−0.3 to 0 eV": 0.34, "0 to 0.3 eV": 0.34, "0 to 1.5 eV": 0.35}, "shares_at_the_fermi_level_percent": {"Ga 4p": 43, "Al 3p": 22, "Ga 4s": 14, "Zn 3d": 1, "the rest": 21}, "states_at_the_fermi_level_per_eV_per_atom_of_its_element": {"Zn 3d": 0.013, "Ga 4s": 0.095, "Ga 4p": 0.29, "Al 3p": 0.22}}, "structure": {"cell": {"a": 3.07, "b": 4.485, "c": 7.478, "alpha": 92.49, "beta": 101.46, "gamma": 90.3}, "sites": [["Zn", "1a", 0, 0, 0], ["Ga", "1e", 0.5, 0.5, 0], ["Ga", "2i", 0.1574, 0.3311, 0.3225], ["Al", "2i", 0.342, 0.1679, 0.675]], "relaxed_in": "r²SCAN", "starting_structure": "a calculated one from the Alexandria database"}, "ground_state": {"method": "r²SCAN", "program": "our DFT code", "energy_above_hull_meV_per_atom": 113, "magnetic_order": "none"}, "notes_on_the_results": {"notes": ["Within 1.5 eV of the Fermi level the density of states, per eV and atom and averaged over about 0.1 eV, is highest (0.39) at −1.35 eV. Within 1.5 eV of the Fermi level it is lowest (0.32) at −0.60 eV.", "The remaining notes are on the crystal's structure and ground state.", "Started from a learned potential's guess instead, DFT relaxes the crystal into another form, with space group P2/m and 16.40 Å³ per atom, which is 10 meV per atom lower, and which the energy above the hull doesn't count."]}, "run_times": {"this_property": ["Our DFT code, r²SCAN single point with density of states (6 atoms, 480 k-points, 2,970-point k-mesh for the density of states): 38 s on 16 vCPUs (AMD EPYC)."]}}